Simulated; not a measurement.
{"formula": "Ba6RhTe2I3", "space_group": "C2/m", "property": "Bader charges", "method": {"name": "r²SCAN+rVV10, with Bader's analysis of the density", "program": "our DFT code", "known_error": "In our tests on over 100 crystals, our DFT code's and VASP's mean charges of an element differed by 0.01 e in the median, and by about 0.3 e at most, in perchlorates, where our DFT code's match a calculation with all the electrons."}, "notes": ["A Bader charge is not an oxidation state: in a salt it's usually smaller, and in an alloy it also counts how the atoms share the space.", "Our own script averages the atoms' charges, and gives any maximum of the density on a bond between two like atoms of a non-metal or metalloid to those atoms.", "Electrons between the atoms, as in an electride, count as an atom's unless the density has a maximum there.", "The values leave out spin–orbit coupling.", "The remaining notes are on the crystal's structure and ground state.", "r²SCAN+rVV10 can give a metal moments that are too large, or that the real one lacks, and can choose the wrong order."], "values": {"mean_charges_e": {"Ba": 1.25, "Rh": -2.03, "Te": -1.44, "I": -0.87}, "mean_basin_volumes_Å3": {"Ba": 30.9, "Rh": 44.9, "Te": 54.3, "I": 53.7}}, "structure": {"cell": {"a": 8.555, "b": 14.513, "c": 8.55, "beta": 109.68}, "sites": [["Ba", "4i", 0.2332, 0, 0.7634], ["Ba", "8j", 0.2161, 0.1476, 0.2086], ["Rh", "2a", 0, 0, 0], ["Te", "4g", 0, 0.3359, 0], ["I", "2d", 0, 0.5, 0.5], ["I", "4h", 0, 0.1851, 0.5]], "relaxed_in": "r²SCAN+rVV10", "starting_structure": "a calculated one from the Alexandria database"}, "ground_state": {"method": "r²SCAN+rVV10", "program": "our DFT code", "energy_above_hull_meV_per_atom": 7, "magnetic_order": "ferromagnetic"}, "run_times": {"this_property": ["Our DFT code, r²SCAN+rVV10 single point with Bader charges (12 atoms, 192 k-points, spin-polarised): 2.7 min on 16 vCPUs (Intel Xeon)."]}}